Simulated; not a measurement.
{"series": "Quadrupole couplings: added H atoms in amorphous In–Ga–Zn oxide (In:Ga:Zn = 4:2:3)", "what_changes": "the site", "about": "These values are gathered from the members' own records, and the series may have further members that aren't given here. A pair of members is compared in the methods that have both. The methods disagree on it if two put it in opposite orders, each by more than any stated margin, and it's otherwise too close to tell if one is within that margin. Signs are counted likewise. A percentage is null where the mean size is within the margin. Agreement between methods doesn't show that they're right.", "quantities": [{"quantity": "the size of ²H's C_Q at a hydroxyl's H at charge −1 (with two electrons trapped on metals), in MHz", "methods_and_checks": ["Plane-wave PAW DFT in VASP 6.6.1, with the potentials In_d, Ga_d_GW, Zn, O and H, at 450 eV, in a periodic amorphous cell of about 72 metal atoms, made self-consistent at the one k-point (¼, ¼, ¼). Each run begins with a rough one in PBEsol, which in a charged cell gives a BRMIX warning, as it starts from neutral atoms. Every run is a single point at a structure that r²SCAN relaxed in our DFT code, in a cell that a learned potential had quenched. A defect's structure is a minimum from a search about one site. It needn't be the lowest there, nor its charge the stable one. The cell has one defect for about 100 O, and a uniform background cancels any charge. Its O are matched to the perfect film's by the least movement, which also names any vacant site, and a distance from the defect is from the nearest of that site and its H. r²SCAN and LAK are meta-GGAs, and HSE06 is a screened hybrid. A quadrupole coupling, as NMR sees it, is C_Q = eQV_zz/h, where V_zz is the largest principal value in size of the electric field gradient at the nucleus, with the atoms at rest and no spin. η is that tensor's asymmetry, from 0 to 1, and near 1 the sign of C_Q means little. Q is 2.85783 for ²H, −25.58 for ¹⁷O, 772 for ¹¹⁵In, 107 for ⁷¹Ga and 122 for ⁶⁷Zn, in mb (Pyykkö, Mol. Phys. 116, 1328, 2018), the last good to 8%. The cores are frozen, so their polarisation is left out. The atoms described are any H, any hydroxyl's O, the nearest metal to any H on metal and, where electrons are trapped, the nearby metal or pair of metals whose spheres gain most s electrons in r²SCAN. Beside an H, those must also match the metals that hold the electrons in our DFT code. If that leaves no O or no metal, the most changed one is added, which is that within 4 Å whose 1s level the defect moves most, up or down. In, Ga and Zn count as bonded to O within 2.65, 2.35 and 2.5 Å, and to H within 2.45, 2.2 and 2.25, and H to O within 1.3. Against PySCF's r²SCAN with all electrons in 11 small molecules, the gradients at In, Ga and Zn were on average 10 to 12% too small with the usual potentials, and 2 to 4% with semicore ones, which free the next s and p shells. With either they were about 4% too small at O, and 3% too large at H. In four cells of amorphous InGaZnO₄, semicore potentials raised In's by 10%, Ga's by 9% and Zn's by 4%. No value here is corrected for that. In five defects' cells with the usual potentials, a cutoff of 600 eV or four k-points moved an element's in r²SCAN by under 1% on average. No larger cell was tried, and no second code has repeated a film. Against seven measured couplings of Zn, Ga and O in crystalline oxides and hydroxides, r²SCAN's median miss was 20%, which misses our bar of 15%, LAK's 20% and HSE06's 18%. r²SCAN's were 20 to 26% too small at three Ga, 43% at the one Zn, and up to 17% too large at three O. With semicore potentials, which we tried afterwards, its median miss was 18%. We found none at In or H, or in a film."], "members": [{"note": "Its form is shallow in r²SCAN, and may ionise in a larger cell. Its form is of a sort that in HSE06 is almost never as stable as charge +1, except in Ga-rich films with no In.", "r²SCAN": 0.251, "HSE06": 0.253}, {"note": "Its form is of a sort that in HSE06 is almost never as stable as charge +1, except in Ga-rich films with no In.", "r²SCAN": 0.195, "LAK": 0.193, "HSE06": 0.195}, {"note": "Its form is shallow in r²SCAN, and may ionise in a larger cell. Its form leaves a lasting rearrangement of the film. Its form is of a sort that in HSE06 is almost never as stable as charge +1, except in Ga-rich films with no In.", "HSE06": 0.261}, {"note": "Its form is shallow in r²SCAN, and may ionise in a larger cell. Its form leaves a lasting rearrangement of the film. Its form is of a sort that in HSE06 is almost never as stable as charge +1, except in Ga-rich films with no In.", "r²SCAN": 0.24, "LAK": 0.238, "HSE06": 0.241}, {"note": "Its form is shallow in r²SCAN, and may ionise in a larger cell. Its form is of a sort that in HSE06 is almost never as stable as charge +1, except in Ga-rich films with no In.", "r²SCAN": 0.285, "LAK": 0.286, "HSE06": 0.287}, {"note": "Its form is of a sort that in HSE06 is almost never as stable as charge +1, except in Ga-rich films with no In.", "r²SCAN": 0.274, "LAK": 0.274, "HSE06": 0.276}, {"note": "Its form is shallow in r²SCAN, and may ionise in a larger cell. Its form leaves a lasting rearrangement of the film. Its form is of a sort that in HSE06 is almost never as stable as charge +1, except in Ga-rich films with no In.", "r²SCAN": 0.254, "LAK": 0.253, "HSE06": 0.256}, {"note": "Its form is shallow in r²SCAN, and may ionise in a larger cell. Its form leaves a lasting rearrangement of the film. Its form is of a sort that in HSE06 is almost never as stable as charge +1, except in Ga-rich films with no In.", "r²SCAN": 0.278, "LAK": 0.279, "HSE06": 0.281}, {"note": "Its form is shallow in r²SCAN, and may ionise in a larger cell. Its form leaves a lasting rearrangement of the film. Its form is of a sort that in HSE06 is almost never as stable as charge +1, except in Ga-rich films with no In."}, {"note": "Its form is shallow in r²SCAN, and may ionise in a larger cell. Its form is of a sort that in HSE06 is almost never as stable as charge +1, except in Ga-rich films with no In.", "r²SCAN": 0.252, "LAK": 0.251, "HSE06": 0.253}, {"note": "Its form is shallow in r²SCAN, and may ionise in a larger cell. Its form is of a sort that in HSE06 is almost never as stable as charge +1, except in Ga-rich films with no In.", "r²SCAN": 0.237, "LAK": 0.235, "HSE06": 0.238}, {"note": "Its form is shallow in r²SCAN, and may ionise in a larger cell. Its form lies over another that a wider search found at its site. Its form is of a sort that in HSE06 is almost never as stable as charge +1, except in Ga-rich films with no In.", "r²SCAN": 0.208}, {"note": "Its form is shallow in r²SCAN, and may ionise in a larger cell. Its form is of a sort that in HSE06 is almost never as stable as charge +1, except in Ga-rich films with no In."}, {"note": "Its form is shallow in r²SCAN, and may ionise in a larger cell. Its form is of a sort that in HSE06 is almost never as stable as charge +1, except in Ga-rich films with no In.", "r²SCAN": 0.189, "LAK": 0.187, "HSE06": 0.189}, {"note": "Its form leaves a lasting rearrangement of the film. Its form is of a sort that in HSE06 is almost never as stable as charge +1, except in Ga-rich films with no In.", "r²SCAN": 0.117, "LAK": 0.111, "HSE06": 0.117}, {"note": "Its form is shallow in r²SCAN, and may ionise in a larger cell. Its form is of a sort that in HSE06 is almost never as stable as charge +1, except in Ga-rich films with no In."}, {"note": "Its form is shallow in r²SCAN, and may ionise in a larger cell. Its form is of a sort that in HSE06 is almost never as stable as charge +1, except in Ga-rich films with no In.", "r²SCAN": 0.271, "LAK": 0.271, "HSE06": 0.273}, {"note": "Its form is shallow in r²SCAN, and may ionise in a larger cell. Its form leaves a lasting rearrangement of the film. Its form is of a sort that in HSE06 is almost never as stable as charge +1, except in Ga-rich films with no In.", "r²SCAN": 0.163, "LAK": 0.16, "HSE06": 0.163}, {"note": "Its form lies over another that a wider search found at its site. Its form is of a sort that in HSE06 is almost never as stable as charge +1, except in Ga-rich films with no In.", "r²SCAN": 0.193, "LAK": 0.189, "HSE06": 0.194}, {"note": "Its form is of a sort that in HSE06 is almost never as stable as charge +1, except in Ga-rich films with no In.", "r²SCAN": 0.148, "LAK": 0.142, "HSE06": 0.147}, {"note": "Its form is shallow in r²SCAN, and may ionise in a larger cell. Its form leaves a lasting rearrangement of the film. Its form is of a sort that in HSE06 is almost never as stable as charge +1, except in Ga-rich films with no In.", "r²SCAN": 0.28, "LAK": 0.28, "HSE06": 0.281}, {"note": "Its form leaves a lasting rearrangement of the film. Its form is of a sort that in HSE06 is almost never as stable as charge +1, except in Ga-rich films with no In.", "r²SCAN": 0.239, "LAK": 0.237, "HSE06": 0.24}, {"note": "Its form leaves a lasting rearrangement of the film. Its form is of a sort that in HSE06 is almost never as stable as charge +1, except in Ga-rich films with no In.", "r²SCAN": 0.261, "LAK": 0.261, "HSE06": 0.263}, {"note": "Its form is of a sort that in HSE06 is almost never as stable as charge +1, except in Ga-rich films with no In.", "r²SCAN": 0.148, "LAK": 0.143, "HSE06": 0.148}]}, {"quantity": "the size of ²H's C_Q at an H on metal at charge −1, in MHz", "methods_and_checks": ["Plane-wave PAW DFT in VASP 6.6.1, with the potentials In_d, Ga_d_GW, Zn, O and H, at 450 eV, in a periodic amorphous cell of about 72 metal atoms, made self-consistent at the one k-point (¼, ¼, ¼). Each run begins with a rough one in PBEsol, which in a charged cell gives a BRMIX warning, as it starts from neutral atoms. Every run is a single point at a structure that r²SCAN relaxed in our DFT code, in a cell that a learned potential had quenched. A defect's structure is a minimum from a search about one site. It needn't be the lowest there, nor its charge the stable one. The cell has one defect for about 100 O, and a uniform background cancels any charge. Its O are matched to the perfect film's by the least movement, which also names any vacant site, and a distance from the defect is from the nearest of that site and its H. r²SCAN and LAK are meta-GGAs, and HSE06 is a screened hybrid. A quadrupole coupling, as NMR sees it, is C_Q = eQV_zz/h, where V_zz is the largest principal value in size of the electric field gradient at the nucleus, with the atoms at rest and no spin. η is that tensor's asymmetry, from 0 to 1, and near 1 the sign of C_Q means little. Q is 2.85783 for ²H, −25.58 for ¹⁷O, 772 for ¹¹⁵In, 107 for ⁷¹Ga and 122 for ⁶⁷Zn, in mb (Pyykkö, Mol. Phys. 116, 1328, 2018), the last good to 8%. The cores are frozen, so their polarisation is left out. The atoms described are any H, any hydroxyl's O, the nearest metal to any H on metal and, where electrons are trapped, the nearby metal or pair of metals whose spheres gain most s electrons in r²SCAN. Beside an H, those must also match the metals that hold the electrons in our DFT code. If that leaves no O or no metal, the most changed one is added, which is that within 4 Å whose 1s level the defect moves most, up or down. In, Ga and Zn count as bonded to O within 2.65, 2.35 and 2.5 Å, and to H within 2.45, 2.2 and 2.25, and H to O within 1.3. Against PySCF's r²SCAN with all electrons in 11 small molecules, the gradients at In, Ga and Zn were on average 10 to 12% too small with the usual potentials, and 2 to 4% with semicore ones, which free the next s and p shells. With either they were about 4% too small at O, and 3% too large at H. In four cells of amorphous InGaZnO₄, semicore potentials raised In's by 10%, Ga's by 9% and Zn's by 4%. No value here is corrected for that. In five defects' cells with the usual potentials, a cutoff of 600 eV or four k-points moved an element's in r²SCAN by under 1% on average. No larger cell was tried, and no second code has repeated a film. Against seven measured couplings of Zn, Ga and O in crystalline oxides and hydroxides, r²SCAN's median miss was 20%, which misses our bar of 15%, LAK's 20% and HSE06's 18%. r²SCAN's were 20 to 26% too small at three Ga, 43% at the one Zn, and up to 17% too large at three O. With semicore potentials, which we tried afterwards, its median miss was 18%. We found none at In or H, or in a film."], "members": [{"note": "Its form is of a sort that usually isn't the lowest at this charge.", "r²SCAN": 0.046, "LAK": 0.048, "HSE06": 0.046}, {"note": "Its form is of a sort that usually isn't the lowest at this charge.", "r²SCAN": 0.049, "LAK": 0.051, "HSE06": 0.051}, {"note": "Its form is of a sort that usually isn't the lowest at this charge.", "r²SCAN": 0.042, "LAK": 0.044, "HSE06": 0.044}, {"note": "Its form is of a sort that usually isn't the lowest at this charge.", "r²SCAN": 0.067, "LAK": 0.07, "HSE06": 0.068}, {"note": "Its form leaves a lasting rearrangement of the film. Its form is of a sort that usually isn't the lowest at this charge.", "r²SCAN": 0.066, "LAK": 0.068, "HSE06": 0.069}, {"note": "Its form is of a sort that usually isn't the lowest at this charge.", "r²SCAN": 0.033, "LAK": 0.035, "HSE06": 0.034}, {"note": "Its form is of a sort that usually isn't the lowest at this charge.", "r²SCAN": 0.058, "LAK": 0.06, "HSE06": 0.061}, {"note": "Its form is of a sort that usually isn't the lowest at this charge.", "r²SCAN": 0.064, "LAK": 0.066, "HSE06": 0.067}, {"note": "Its form is of a sort that usually isn't the lowest at this charge.", "r²SCAN": 0.055, "LAK": 0.057, "HSE06": 0.055}, {"note": "Its form leaves a lasting rearrangement of the film. Its form is of a sort that usually isn't the lowest at this charge.", "r²SCAN": 0.068, "LAK": 0.071, "HSE06": 0.071}, {"note": "Its form leaves a lasting rearrangement of the film. Its form is of a sort that usually isn't the lowest at this charge.", "r²SCAN": 0.049, "LAK": 0.05, "HSE06": 0.051}, {"note": "Its form is of a sort that usually isn't the lowest at this charge.", "r²SCAN": 0.046, "LAK": 0.048, "HSE06": 0.047}, {"note": "Its form is of a sort that usually isn't the lowest at this charge.", "r²SCAN": 0.068, "LAK": 0.071, "HSE06": 0.069}, {"note": "Its form leaves a lasting rearrangement of the film. Its form is of a sort that usually isn't the lowest at this charge.", "r²SCAN": 0.074, "LAK": 0.076, "HSE06": 0.077}, {"note": "Its form is of a sort that usually isn't the lowest at this charge.", "r²SCAN": 0.046, "LAK": 0.048, "HSE06": 0.047}, {"note": "Its form is of a sort that usually isn't the lowest at this charge.", "r²SCAN": 0.062, "LAK": 0.064, "HSE06": 0.063}, {"note": "Its form is of a sort that usually isn't the lowest at this charge.", "r²SCAN": 0.072, "LAK": 0.074, "HSE06": 0.074}, {"note": "Its form is of a sort that usually isn't the lowest at this charge.", "r²SCAN": 0.064, "LAK": 0.066, "HSE06": 0.067}, {"note": "Its form is of a sort that usually isn't the lowest at this charge.", "r²SCAN": 0.06, "LAK": 0.062, "HSE06": 0.061}, {"note": "Its form is of a sort that usually isn't the lowest at this charge.", "r²SCAN": 0.059, "LAK": 0.061, "HSE06": 0.06}, {"note": "Its form leaves a lasting rearrangement of the film. Its form is of a sort that usually isn't the lowest at this charge.", "r²SCAN": 0.059, "LAK": 0.061, "HSE06": 0.06}, {"note": "Its form leaves a lasting rearrangement of the film. Its form is of a sort that usually isn't the lowest at this charge.", "r²SCAN": 0.039, "LAK": 0.041, "HSE06": 0.04}, {"note": "Its form leaves a lasting rearrangement of the film. Its form is of a sort that usually isn't the lowest at this charge.", "r²SCAN": 0.068, "LAK": 0.071, "HSE06": 0.07}, {"note": "Its form is of a sort that usually isn't the lowest at this charge.", "r²SCAN": 0.037, "LAK": 0.038, "HSE06": 0.038}], "agreement": {"margin": 0.002, "all methods": {"on_each_member's_sign": {"agree": 24, "disagree": 0}, "on_each_pair's_order": {"agree": 239, "disagree": 0, "too_close_to_tell": 37}}, "LAK against r²SCAN": {"on_each_member's_sign": {"agree": 24, "disagree": 0}, "on_each_pair's_order": {"agree": 245, "disagree": 0, "too_close_to_tell": 31}, "mean_difference": 0.00208, "mean_absolute_difference_as_percent_of_the_mean_size": 3.7, "mean_absolute_difference_in_changes_between_members_as_percent_of_their_mean_size": 3.3}, "HSE06 against r²SCAN": {"on_each_member's_sign": {"agree": 24, "disagree": 0}, "on_each_pair's_order": {"agree": 242, "disagree": 0, "too_close_to_tell": 34}, "mean_difference": 0.00162, "mean_absolute_difference_as_percent_of_the_mean_size": 2.9, "mean_absolute_difference_in_changes_between_members_as_percent_of_their_mean_size": 7.8}}}, {"quantity": "the size of ²H's C_Q at a hydroxyl's H at charge +1, in MHz", "methods_and_checks": ["Plane-wave PAW DFT in VASP 6.6.1, with the potentials In_d, Ga_d_GW, Zn, O and H, at 450 eV, in a periodic amorphous cell of about 72 metal atoms, made self-consistent at the one k-point (¼, ¼, ¼). Each run begins with a rough one in PBEsol, which in a charged cell gives a BRMIX warning, as it starts from neutral atoms. Every run is a single point at a structure that r²SCAN relaxed in our DFT code, in a cell that a learned potential had quenched. A defect's structure is a minimum from a search about one site. It needn't be the lowest there, nor its charge the stable one. The cell has one defect for about 100 O, and a uniform background cancels any charge. Its O are matched to the perfect film's by the least movement, which also names any vacant site, and a distance from the defect is from the nearest of that site and its H. r²SCAN and LAK are meta-GGAs, and HSE06 is a screened hybrid. A quadrupole coupling, as NMR sees it, is C_Q = eQV_zz/h, where V_zz is the largest principal value in size of the electric field gradient at the nucleus, with the atoms at rest and no spin. η is that tensor's asymmetry, from 0 to 1, and near 1 the sign of C_Q means little. Q is 2.85783 for ²H, −25.58 for ¹⁷O, 772 for ¹¹⁵In, 107 for ⁷¹Ga and 122 for ⁶⁷Zn, in mb (Pyykkö, Mol. Phys. 116, 1328, 2018), the last good to 8%. The cores are frozen, so their polarisation is left out. The atoms described are any H, any hydroxyl's O, the nearest metal to any H on metal and, where electrons are trapped, the nearby metal or pair of metals whose spheres gain most s electrons in r²SCAN. Beside an H, those must also match the metals that hold the electrons in our DFT code. If that leaves no O or no metal, the most changed one is added, which is that within 4 Å whose 1s level the defect moves most, up or down. In, Ga and Zn count as bonded to O within 2.65, 2.35 and 2.5 Å, and to H within 2.45, 2.2 and 2.25, and H to O within 1.3. Against PySCF's r²SCAN with all electrons in 11 small molecules, the gradients at In, Ga and Zn were on average 10 to 12% too small with the usual potentials, and 2 to 4% with semicore ones, which free the next s and p shells. With either they were about 4% too small at O, and 3% too large at H. In four cells of amorphous InGaZnO₄, semicore potentials raised In's by 10%, Ga's by 9% and Zn's by 4%. No value here is corrected for that. In five defects' cells with the usual potentials, a cutoff of 600 eV or four k-points moved an element's in r²SCAN by under 1% on average. No larger cell was tried, and no second code has repeated a film. Against seven measured couplings of Zn, Ga and O in crystalline oxides and hydroxides, r²SCAN's median miss was 20%, which misses our bar of 15%, LAK's 20% and HSE06's 18%. r²SCAN's were 20 to 26% too small at three Ga, 43% at the one Zn, and up to 17% too large at three O. With semicore potentials, which we tried afterwards, its median miss was 18%. We found none at In or H, or in a film."], "members": [{"note": "Its form lies over another that a wider search found at its site.", "r²SCAN": 0.221, "LAK": 0.22, "HSE06": 0.222}, {"note": "Its form leaves a lasting rearrangement of the film. Its form relaxes to another structure in HSE06."}, {"r²SCAN": 0.287, "LAK": 0.287, "HSE06": 0.288}, {"r²SCAN": 0.171, "HSE06": 0.171}, {"note": "Its form leaves a lasting rearrangement of the film.", "r²SCAN": 0.152, "LAK": 0.147, "HSE06": 0.152}, {"LAK": 0.206, "HSE06": 0.208}, {"note": "Its form lies over another that a wider search found at its site.", "r²SCAN": 0.271, "LAK": 0.27, "HSE06": 0.273}, {"r²SCAN": 0.135, "LAK": 0.13, "HSE06": 0.135}, {"note": "Its form leaves a lasting rearrangement of the film.", "r²SCAN": 0.253, "LAK": 0.252, "HSE06": 0.254}, {"note": "Its form leaves a lasting rearrangement of the film. Its form relaxes to another structure in HSE06.", "r²SCAN": 0.208, "LAK": 0.206, "HSE06": 0.208}, {"r²SCAN": 0.183, "LAK": 0.181, "HSE06": 0.184}, {"r²SCAN": 0.252, "LAK": 0.251, "HSE06": 0.254}, {"r²SCAN": 0.273, "LAK": 0.273, "HSE06": 0.275}, {"r²SCAN": 0.288, "LAK": 0.288, "HSE06": 0.289}, {"HSE06": 0.293}, {"r²SCAN": 0.268, "LAK": 0.268, "HSE06": 0.27}, {"r²SCAN": 0.264, "LAK": 0.263, "HSE06": 0.266}, {"r²SCAN": 0.173, "LAK": 0.17, "HSE06": 0.174}, {"r²SCAN": 0.215, "LAK": 0.214, "HSE06": 0.216}, {"r²SCAN": 0.245, "LAK": 0.244, "HSE06": 0.246}, {"HSE06": 0.261}, {"r²SCAN": 0.208}, {"note": "Its form leaves a lasting rearrangement of the film. Its form lies over another that a wider search found at its site.", "r²SCAN": 0.3, "LAK": 0.301, "HSE06": 0.301}]}, {"quantity": "the size of ¹¹⁵In's C_Q at the nearest metal to an H on metal at charge −1, in MHz", "methods_and_checks": ["Plane-wave PAW DFT in VASP 6.6.1, with the potentials In_d, Ga_d_GW, Zn, O and H, at 450 eV, in a periodic amorphous cell of about 72 metal atoms, made self-consistent at the one k-point (¼, ¼, ¼). Each run begins with a rough one in PBEsol, which in a charged cell gives a BRMIX warning, as it starts from neutral atoms. Every run is a single point at a structure that r²SCAN relaxed in our DFT code, in a cell that a learned potential had quenched. A defect's structure is a minimum from a search about one site. It needn't be the lowest there, nor its charge the stable one. The cell has one defect for about 100 O, and a uniform background cancels any charge. Its O are matched to the perfect film's by the least movement, which also names any vacant site, and a distance from the defect is from the nearest of that site and its H. r²SCAN and LAK are meta-GGAs, and HSE06 is a screened hybrid. A quadrupole coupling, as NMR sees it, is C_Q = eQV_zz/h, where V_zz is the largest principal value in size of the electric field gradient at the nucleus, with the atoms at rest and no spin. η is that tensor's asymmetry, from 0 to 1, and near 1 the sign of C_Q means little. Q is 2.85783 for ²H, −25.58 for ¹⁷O, 772 for ¹¹⁵In, 107 for ⁷¹Ga and 122 for ⁶⁷Zn, in mb (Pyykkö, Mol. Phys. 116, 1328, 2018), the last good to 8%. The cores are frozen, so their polarisation is left out. The atoms described are any H, any hydroxyl's O, the nearest metal to any H on metal and, where electrons are trapped, the nearby metal or pair of metals whose spheres gain most s electrons in r²SCAN. Beside an H, those must also match the metals that hold the electrons in our DFT code. If that leaves no O or no metal, the most changed one is added, which is that within 4 Å whose 1s level the defect moves most, up or down. In, Ga and Zn count as bonded to O within 2.65, 2.35 and 2.5 Å, and to H within 2.45, 2.2 and 2.25, and H to O within 1.3. Against PySCF's r²SCAN with all electrons in 11 small molecules, the gradients at In, Ga and Zn were on average 10 to 12% too small with the usual potentials, and 2 to 4% with semicore ones, which free the next s and p shells. With either they were about 4% too small at O, and 3% too large at H. In four cells of amorphous InGaZnO₄, semicore potentials raised In's by 10%, Ga's by 9% and Zn's by 4%. No value here is corrected for that. In five defects' cells with the usual potentials, a cutoff of 600 eV or four k-points moved an element's in r²SCAN by under 1% on average. No larger cell was tried, and no second code has repeated a film. Against seven measured couplings of Zn, Ga and O in crystalline oxides and hydroxides, r²SCAN's median miss was 20%, which misses our bar of 15%, LAK's 20% and HSE06's 18%. r²SCAN's were 20 to 26% too small at three Ga, 43% at the one Zn, and up to 17% too large at three O. With semicore potentials, which we tried afterwards, its median miss was 18%. We found none at In or H, or in a film."], "members": [{"member": "cell 1, site 120, In 14 (5 O and 1 H)", "note": "Its form is of a sort that usually isn't the lowest at this charge.", "r²SCAN": 230.0, "LAK": 230.0, "HSE06": 242.0}, {"member": "cell 1, site 167, In 11 (5 O and 1 H)", "note": "Its form is of a sort that usually isn't the lowest at this charge.", "r²SCAN": 174.0, "LAK": 176.0, "HSE06": 182.0}, {"member": "cell 1, site 87, In 21 (4 O and 1 H)", "note": "Its form is of a sort that usually isn't the lowest at this charge.", "r²SCAN": 432.0, "LAK": 430.0, "HSE06": 452.0}, {"member": "cell 2, site 113, In 15 (5 O and 1 H)", "note": "Its form is of a sort that usually isn't the lowest at this charge.", "r²SCAN": 86.0, "LAK": 87.0, "HSE06": 92.0}, {"note": "Its form is of a sort that usually isn't the lowest at this charge.", "r²SCAN": 365.0, "LAK": 359.0, "HSE06": 382.0}, {"member": "cell 3, site 147, In 23 (5 O and 1 H)", "note": "Its form leaves a lasting rearrangement of the film. Its form is of a sort that usually isn't the lowest at this charge.", "r²SCAN": 173.0, "HSE06": 180.0}, {"member": "cell 3, site 76, In 27 (5 O and 1 H)", "note": "Its form is of a sort that usually isn't the lowest at this charge.", "r²SCAN": 388.0, "LAK": 389.0, "HSE06": 406.0}, {"member": "cell 4, site 166, In 9 (4 O and 1 H)", "note": "Its form is of a sort that usually isn't the lowest at this charge.", "r²SCAN": 244.0, "LAK": 241.0, "HSE06": 255.0}, {"member": "cell 4, site 80, In 12 (4 O and 1 H)", "note": "Its form is of a sort that usually isn't the lowest at this charge.", "r²SCAN": 216.0, "LAK": 215.0, "HSE06": 228.0}, {"member": "cell 5, site 151, In 30 (5 O and 1 H)", "note": "Its form is of a sort that usually isn't the lowest at this charge.", "r²SCAN": 194.0, "LAK": 192.0, "HSE06": 207.0}, {"member": "cell 5, site 95, In 17 (5 O and 1 H)", "note": "Its form is of a sort that usually isn't the lowest at this charge.", "r²SCAN": 178.0, "LAK": 177.0, "HSE06": 185.0}, {"member": "cell 6, site 136, In 12 (4 O and 1 H)", "note": "Its form leaves a lasting rearrangement of the film. Its form is of a sort that usually isn't the lowest at this charge.", "r²SCAN": 328.0, "LAK": 326.0, "HSE06": 346.0}, {"member": "cell 6, site 152, In 17 (4 O and 1 H)", "note": "Its form leaves a lasting rearrangement of the film. Its form is of a sort that usually isn't the lowest at this charge.", "r²SCAN": 219.0, "LAK": 217.0, "HSE06": 235.0}, {"member": "cell 6, site 97, In 6 (5 O and 1 H)", "note": "Its form is of a sort that usually isn't the lowest at this charge.", "r²SCAN": 137.0, "LAK": 138.0, "HSE06": 143.0}]}, {"quantity": "the size of ¹¹⁵In's C_Q at a metal with a share of the trapped electrons at charge −1 (with two electrons trapped on metals), in MHz", "methods_and_checks": ["Plane-wave PAW DFT in VASP 6.6.1, with the potentials In_d, Ga_d_GW, Zn, O and H, at 450 eV, in a periodic amorphous cell of about 72 metal atoms, made self-consistent at the one k-point (¼, ¼, ¼). Each run begins with a rough one in PBEsol, which in a charged cell gives a BRMIX warning, as it starts from neutral atoms. Every run is a single point at a structure that r²SCAN relaxed in our DFT code, in a cell that a learned potential had quenched. A defect's structure is a minimum from a search about one site. It needn't be the lowest there, nor its charge the stable one. The cell has one defect for about 100 O, and a uniform background cancels any charge. Its O are matched to the perfect film's by the least movement, which also names any vacant site, and a distance from the defect is from the nearest of that site and its H. r²SCAN and LAK are meta-GGAs, and HSE06 is a screened hybrid. A quadrupole coupling, as NMR sees it, is C_Q = eQV_zz/h, where V_zz is the largest principal value in size of the electric field gradient at the nucleus, with the atoms at rest and no spin. η is that tensor's asymmetry, from 0 to 1, and near 1 the sign of C_Q means little. Q is 2.85783 for ²H, −25.58 for ¹⁷O, 772 for ¹¹⁵In, 107 for ⁷¹Ga and 122 for ⁶⁷Zn, in mb (Pyykkö, Mol. Phys. 116, 1328, 2018), the last good to 8%. The cores are frozen, so their polarisation is left out. The atoms described are any H, any hydroxyl's O, the nearest metal to any H on metal and, where electrons are trapped, the nearby metal or pair of metals whose spheres gain most s electrons in r²SCAN. Beside an H, those must also match the metals that hold the electrons in our DFT code. If that leaves no O or no metal, the most changed one is added, which is that within 4 Å whose 1s level the defect moves most, up or down. In, Ga and Zn count as bonded to O within 2.65, 2.35 and 2.5 Å, and to H within 2.45, 2.2 and 2.25, and H to O within 1.3. Against PySCF's r²SCAN with all electrons in 11 small molecules, the gradients at In, Ga and Zn were on average 10 to 12% too small with the usual potentials, and 2 to 4% with semicore ones, which free the next s and p shells. With either they were about 4% too small at O, and 3% too large at H. In four cells of amorphous InGaZnO₄, semicore potentials raised In's by 10%, Ga's by 9% and Zn's by 4%. No value here is corrected for that. In five defects' cells with the usual potentials, a cutoff of 600 eV or four k-points moved an element's in r²SCAN by under 1% on average. No larger cell was tried, and no second code has repeated a film. Against seven measured couplings of Zn, Ga and O in crystalline oxides and hydroxides, r²SCAN's median miss was 20%, which misses our bar of 15%, LAK's 20% and HSE06's 18%. r²SCAN's were 20 to 26% too small at three Ga, 43% at the one Zn, and up to 17% too large at three O. With semicore potentials, which we tried afterwards, its median miss was 18%. We found none at In or H, or in a film."], "members": [{"member": "cell 1, site 120, In 30 (5 O)", "note": "Its form is shallow in r²SCAN, and may ionise in a larger cell. Its form is of a sort that in HSE06 is almost never as stable as charge +1, except in Ga-rich films with no In.", "r²SCAN": 97.0, "LAK": 111.0, "HSE06": 114.0}, {"note": "Its form is of a sort that in HSE06 is almost never as stable as charge +1, except in Ga-rich films with no In.", "r²SCAN": 169.0, "LAK": 185.0, "HSE06": 183.0}, {"note": "Its form is of a sort that in HSE06 is almost never as stable as charge +1, except in Ga-rich films with no In.", "r²SCAN": 318.0, "LAK": 333.0, "HSE06": 337.0}, {"member": "cell 1, site 167, In 18 (4 O)", "note": "Its form is shallow in r²SCAN, and may ionise in a larger cell. Its form leaves a lasting rearrangement of the film. Its form is of a sort that in HSE06 is almost never as stable as charge +1, except in Ga-rich films with no In.", "r²SCAN": 290.0, "LAK": 302.0, "HSE06": 310.0}, {"member": "cell 1, site 87, In 12 (4 O)", "note": "Its form is shallow in r²SCAN, and may ionise in a larger cell. Its form leaves a lasting rearrangement of the film. Its form is of a sort that in HSE06 is almost never as stable as charge +1, except in Ga-rich films with no In.", "r²SCAN": 196.0, "LAK": 214.0, "HSE06": 216.0}, {"member": "cell 2, site 107, In 15 (4 O)", "note": "Its form is shallow in r²SCAN, and may ionise in a larger cell. Its form is of a sort that in HSE06 is almost never as stable as charge +1, except in Ga-rich films with no In.", "r²SCAN": 217.0, "LAK": 223.0, "HSE06": 231.0}, {"member": "cell 2, site 107, In 17 (5 O)", "note": "Its form is shallow in r²SCAN, and may ionise in a larger cell. Its form is of a sort that in HSE06 is almost never as stable as charge +1, except in Ga-rich films with no In.", "r²SCAN": 74.0, "LAK": 83.0}, {"member": "cell 2, site 113, In 14 (4 O)", "note": "Its form is of a sort that in HSE06 is almost never as stable as charge +1, except in Ga-rich films with no In.", "r²SCAN": 183.0, "LAK": 198.0, "HSE06": 198.0}, {"member": "cell 2, site 113, In 23 (4 O)", "note": "Its form is of a sort that in HSE06 is almost never as stable as charge +1, except in Ga-rich films with no In.", "r²SCAN": 324.0, "LAK": 339.0, "HSE06": 346.0}, {"member": "cell 2, site 73, In 5 (4 O)", "note": "Its form is shallow in r²SCAN, and may ionise in a larger cell. Its form leaves a lasting rearrangement of the film. Its form is of a sort that in HSE06 is almost never as stable as charge +1, except in Ga-rich films with no In.", "r²SCAN": 289.0, "LAK": 302.0, "HSE06": 322.0}, {"member": "cell 2, site 78, In 22 (3 O)", "note": "Its form is shallow in r²SCAN, and may ionise in a larger cell. Its form leaves a lasting rearrangement of the film. Its form is of a sort that in HSE06 is almost never as stable as charge +1, except in Ga-rich films with no In.", "r²SCAN": 382.0, "LAK": 391.0, "HSE06": 411.0}, {"note": "Its form is shallow in r²SCAN, and may ionise in a larger cell. Its form leaves a lasting rearrangement of the film. Its form is of a sort that in HSE06 is almost never as stable as charge +1, except in Ga-rich films with no In."}, {"note": "Its form is shallow in r²SCAN, and may ionise in a larger cell. Its form leaves a lasting rearrangement of the film. Its form is of a sort that in HSE06 is almost never as stable as charge +1, except in Ga-rich films with no In."}, {"member": "cell 3, site 147, In 5 (5 O)", "note": "Its form is shallow in r²SCAN, and may ionise in a larger cell. Its form is of a sort that in HSE06 is almost never as stable as charge +1, except in Ga-rich films with no In.", "r²SCAN": 128.0, "LAK": 145.0, "HSE06": 151.0}, {"member": "cell 3, site 149, In 5 (3 O)", "note": "Its form is shallow in r²SCAN, and may ionise in a larger cell. Its form is of a sort that in HSE06 is almost never as stable as charge +1, except in Ga-rich films with no In.", "r²SCAN": 366.0, "LAK": 380.0, "HSE06": 395.0}, {"member": "cell 3, site 76, In 0 (3 O)", "note": "Its form is shallow in r²SCAN, and may ionise in a larger cell. Its form lies over another that a wider search found at its site. Its form is of a sort that in HSE06 is almost never as stable as charge +1, except in Ga-rich films with no In.", "r²SCAN": 418.0, "LAK": 429.0, "HSE06": 444.0}, {"note": "Its form is shallow in r²SCAN, and may ionise in a larger cell. Its form is of a sort that in HSE06 is almost never as stable as charge +1, except in Ga-rich films with no In."}, {"member": "cell 4, site 132, In 21 (3 O)", "note": "Its form is shallow in r²SCAN, and may ionise in a larger cell. Its form is of a sort that in HSE06 is almost never as stable as charge +1, except in Ga-rich films with no In.", "r²SCAN": 247.0, "LAK": 266.0, "HSE06": 271.0}, {"member": "cell 4, site 166, In 19 (3 O)", "note": "Its form leaves a lasting rearrangement of the film. Its form is of a sort that in HSE06 is almost never as stable as charge +1, except in Ga-rich films with no In.", "r²SCAN": 418.0, "LAK": 428.0, "HSE06": 441.0}, {"member": "cell 4, site 80, In 12 (4 O)", "note": "Its form is shallow in r²SCAN, and may ionise in a larger cell. Its form is of a sort that in HSE06 is almost never as stable as charge +1, except in Ga-rich films with no In."}, {"member": "cell 5, site 151, In 24 (4 O)", "note": "Its form is shallow in r²SCAN, and may ionise in a larger cell. Its form is of a sort that in HSE06 is almost never as stable as charge +1, except in Ga-rich films with no In.", "r²SCAN": 217.0, "LAK": 223.0, "HSE06": 234.0}, {"member": "cell 5, site 151, In 31 (3 O)", "note": "Its form is shallow in r²SCAN, and may ionise in a larger cell. Its form is of a sort that in HSE06 is almost never as stable as charge +1, except in Ga-rich films with no In.", "r²SCAN": 308.0, "LAK": 310.0, "HSE06": 321.0}, {"member": "cell 5, site 72, In 1 (3 O)", "note": "Its form is shallow in r²SCAN, and may ionise in a larger cell. Its form leaves a lasting rearrangement of the film. Its form is of a sort that in HSE06 is almost never as stable as charge +1, except in Ga-rich films with no In.", "r²SCAN": 322.0, "LAK": 328.0}, {"member": "cell 5, site 72, In 11 (5 O)", "note": "Its form is shallow in r²SCAN, and may ionise in a larger cell. Its form leaves a lasting rearrangement of the film. Its form is of a sort that in HSE06 is almost never as stable as charge +1, except in Ga-rich films with no In.", "r²SCAN": 124.0, "LAK": 136.0, "HSE06": 133.0}, {"member": "cell 5, site 96, In 17 (4 O)", "note": "Its form is of a sort that in HSE06 is almost never as stable as charge +1, except in Ga-rich films with no In.", "r²SCAN": 387.0, "LAK": 400.0, "HSE06": 414.0}, {"member": "cell 6, site 136, In 0 (4 O)", "note": "Its form is shallow in r²SCAN, and may ionise in a larger cell. Its form leaves a lasting rearrangement of the film. Its form is of a sort that in HSE06 is almost never as stable as charge +1, except in Ga-rich films with no In.", "r²SCAN": 360.0, "LAK": 361.0, "HSE06": 383.0}, {"member": "cell 6, site 136, In 12 (3 O)", "note": "Its form is shallow in r²SCAN, and may ionise in a larger cell. Its form leaves a lasting rearrangement of the film. Its form is of a sort that in HSE06 is almost never as stable as charge +1, except in Ga-rich films with no In.", "r²SCAN": 282.0, "LAK": 285.0, "HSE06": 302.0}, {"member": "cell 6, site 152, In 26 (5 O)", "note": "Its form leaves a lasting rearrangement of the film. Its form is of a sort that in HSE06 is almost never as stable as charge +1, except in Ga-rich films with no In.", "r²SCAN": 253.0, "HSE06": 272.0}, {"member": "cell 6, site 86, In 24 (4 O)", "note": "Its form leaves a lasting rearrangement of the film. Its form is of a sort that in HSE06 is almost never as stable as charge +1, except in Ga-rich films with no In.", "r²SCAN": 206.0, "LAK": 219.0, "HSE06": 222.0}, {"member": "cell 6, site 97, In 6 (4 O)", "note": "Its form is of a sort that in HSE06 is almost never as stable as charge +1, except in Ga-rich films with no In.", "r²SCAN": 258.0, "HSE06": 278.0}]}, {"quantity": "the size of ¹⁷O's C_Q at the most changed O within 4 Å at charge −1, in MHz", "methods_and_checks": ["Plane-wave PAW DFT in VASP 6.6.1, with the potentials In_d, Ga_d_GW, Zn, O and H, at 450 eV, in a periodic amorphous cell of about 72 metal atoms, made self-consistent at the one k-point (¼, ¼, ¼). Each run begins with a rough one in PBEsol, which in a charged cell gives a BRMIX warning, as it starts from neutral atoms. Every run is a single point at a structure that r²SCAN relaxed in our DFT code, in a cell that a learned potential had quenched. A defect's structure is a minimum from a search about one site. It needn't be the lowest there, nor its charge the stable one. The cell has one defect for about 100 O, and a uniform background cancels any charge. Its O are matched to the perfect film's by the least movement, which also names any vacant site, and a distance from the defect is from the nearest of that site and its H. r²SCAN and LAK are meta-GGAs, and HSE06 is a screened hybrid. A quadrupole coupling, as NMR sees it, is C_Q = eQV_zz/h, where V_zz is the largest principal value in size of the electric field gradient at the nucleus, with the atoms at rest and no spin. η is that tensor's asymmetry, from 0 to 1, and near 1 the sign of C_Q means little. Q is 2.85783 for ²H, −25.58 for ¹⁷O, 772 for ¹¹⁵In, 107 for ⁷¹Ga and 122 for ⁶⁷Zn, in mb (Pyykkö, Mol. Phys. 116, 1328, 2018), the last good to 8%. The cores are frozen, so their polarisation is left out. The atoms described are any H, any hydroxyl's O, the nearest metal to any H on metal and, where electrons are trapped, the nearby metal or pair of metals whose spheres gain most s electrons in r²SCAN. Beside an H, those must also match the metals that hold the electrons in our DFT code. If that leaves no O or no metal, the most changed one is added, which is that within 4 Å whose 1s level the defect moves most, up or down. In, Ga and Zn count as bonded to O within 2.65, 2.35 and 2.5 Å, and to H within 2.45, 2.2 and 2.25, and H to O within 1.3. Against PySCF's r²SCAN with all electrons in 11 small molecules, the gradients at In, Ga and Zn were on average 10 to 12% too small with the usual potentials, and 2 to 4% with semicore ones, which free the next s and p shells. With either they were about 4% too small at O, and 3% too large at H. In four cells of amorphous InGaZnO₄, semicore potentials raised In's by 10%, Ga's by 9% and Zn's by 4%. No value here is corrected for that. In five defects' cells with the usual potentials, a cutoff of 600 eV or four k-points moved an element's in r²SCAN by under 1% on average. No larger cell was tried, and no second code has repeated a film. Against seven measured couplings of Zn, Ga and O in crystalline oxides and hydroxides, r²SCAN's median miss was 20%, which misses our bar of 15%, LAK's 20% and HSE06's 18%. r²SCAN's were 20 to 26% too small at three Ga, 43% at the one Zn, and up to 17% too large at three O. With semicore potentials, which we tried afterwards, its median miss was 18%. We found none at In or H, or in a film."], "members": [{"member": "cell 1, site 120, O 120 (InGaZn)", "note": "Its form is of a sort that usually isn't the lowest at this charge.", "r²SCAN": 3.28, "LAK": 3.17, "HSE06": 3.4}, {"note": "Its form is of a sort that usually isn't the lowest at this charge.", "r²SCAN": 3.59, "LAK": 3.47, "HSE06": 3.77}, {"member": "cell 1, site 167, O 103 (In4)", "note": "Its form is of a sort that usually isn't the lowest at this charge.", "r²SCAN": 1.35, "LAK": 1.33, "HSE06": 1.36}, {"member": "cell 1, site 87, O 85 (InZn3)", "note": "Its form is of a sort that usually isn't the lowest at this charge.", "r²SCAN": 2.02, "LAK": 1.99, "HSE06": 1.99}, {"member": "cell 2, site 107, O 160 (InGa2Zn)", "note": "Its form leaves a lasting rearrangement of the film. Its form is of a sort that usually isn't the lowest at this charge.", "r²SCAN": 2.36, "LAK": 2.22, "HSE06": 2.47}, {"member": "cell 2, site 113, O 95 (InZn2)", "note": "Its form is of a sort that usually isn't the lowest at this charge.", "r²SCAN": 5.12, "LAK": 4.83, "HSE06": 5.36}, {"member": "cell 2, site 73, O 73 (In2Zn2)", "note": "Its form is of a sort that usually isn't the lowest at this charge.", "r²SCAN": 5.08, "LAK": 4.83, "HSE06": 5.28}, {"member": "cell 2, site 78, O 98 (InGa2)", "note": "Its form is of a sort that usually isn't the lowest at this charge.", "r²SCAN": 5.15, "LAK": 4.79, "HSE06": 5.36}, {"note": "Its form is of a sort that usually isn't the lowest at this charge.", "r²SCAN": 3.39, "LAK": 3.14, "HSE06": 3.6}, {"member": "cell 3, site 147, O 155 (In3Zn)", "note": "Its form leaves a lasting rearrangement of the film. Its form is of a sort that usually isn't the lowest at this charge.", "r²SCAN": 2.09, "LAK": 1.94, "HSE06": 2.14}, {"member": "cell 3, site 149, O 108 (In3Zn)", "note": "Its form leaves a lasting rearrangement of the film. Its form is of a sort that usually isn't the lowest at this charge.", "r²SCAN": 2.1, "LAK": 1.98, "HSE06": 2.18}, {"member": "cell 3, site 76, O 128 (In3)", "note": "Its form is of a sort that usually isn't the lowest at this charge.", "r²SCAN": 5.67, "LAK": 5.21, "HSE06": 5.91}, {"note": "Its form is of a sort that usually isn't the lowest at this charge.", "r²SCAN": 4.56, "LAK": 4.29, "HSE06": 4.76}, {"member": "cell 4, site 132, O 109 (In3)", "note": "Its form leaves a lasting rearrangement of the film. Its form is of a sort that usually isn't the lowest at this charge.", "r²SCAN": 5.27, "LAK": 5.01, "HSE06": 5.55}, {"note": "Its form is of a sort that usually isn't the lowest at this charge.", "r²SCAN": 3.4, "LAK": 3.25, "HSE06": 3.47}, {"member": "cell 4, site 80, O 96 (In2GaZn)", "note": "Its form is of a sort that usually isn't the lowest at this charge.", "r²SCAN": 1.75, "LAK": 1.7, "HSE06": 1.8}, {"note": "Its form is of a sort that usually isn't the lowest at this charge.", "r²SCAN": 4.13, "LAK": 3.98, "HSE06": 4.25}, {"member": "cell 5, site 72, O 112 (InZn3)", "note": "Its form is of a sort that usually isn't the lowest at this charge.", "r²SCAN": 1.7, "LAK": 1.73, "HSE06": 1.64}, {"member": "cell 5, site 95, O 132 (InGa2)", "note": "Its form is of a sort that usually isn't the lowest at this charge.", "r²SCAN": 3.95, "LAK": 3.68, "HSE06": 4.13}, {"member": "cell 5, site 96, O 164 (Zn3)", "note": "Its form is of a sort that usually isn't the lowest at this charge.", "r²SCAN": 3.93, "LAK": 3.72, "HSE06": 4.02}, {"member": "cell 6, site 136, O 109 (In2Zn)", "note": "Its form leaves a lasting rearrangement of the film. Its form is of a sort that usually isn't the lowest at this charge.", "r²SCAN": 4.21, "LAK": 3.99, "HSE06": 4.37}, {"member": "cell 6, site 152, O 140 (In2Zn)", "note": "Its form leaves a lasting rearrangement of the film. Its form is of a sort that usually isn't the lowest at this charge.", "r²SCAN": 3.37, "LAK": 2.98, "HSE06": 3.59}, {"member": "cell 6, site 86, O 81 (InZn2)", "note": "Its form leaves a lasting rearrangement of the film. Its form is of a sort that usually isn't the lowest at this charge.", "r²SCAN": 2.41, "LAK": 2.24, "HSE06": 2.45}, {"member": "cell 6, site 97, O 93 (In3Ga)", "note": "Its form is of a sort that usually isn't the lowest at this charge.", "r²SCAN": 3.59, "LAK": 3.36, "HSE06": 3.73}], "agreement": {"margin": 0.02, "all methods": {"on_each_member's_sign": {"agree": 24, "disagree": 0}, "on_each_pair's_order": {"agree": 260, "disagree": 9, "too_close_to_tell": 7}}, "LAK against r²SCAN": {"on_each_member's_sign": {"agree": 24, "disagree": 0}, "on_each_pair's_order": {"agree": 261, "disagree": 6, "too_close_to_tell": 9}, "mean_difference": -0.193, "mean_absolute_difference_as_percent_of_the_mean_size": 5.6, "mean_absolute_difference_in_changes_between_members_as_percent_of_their_mean_size": 9.1}, "HSE06 against r²SCAN": {"on_each_member's_sign": {"agree": 24, "disagree": 0}, "on_each_pair's_order": {"agree": 268, "disagree": 1, "too_close_to_tell": 7}, "mean_difference": 0.13, "mean_absolute_difference_as_percent_of_the_mean_size": 3.9, "mean_absolute_difference_in_changes_between_members_as_percent_of_their_mean_size": 7.0}}}, {"quantity": "the size of ¹⁷O's C_Q at a hydroxyl's O at charge −1 (with two electrons trapped on metals), in MHz", "methods_and_checks": ["Plane-wave PAW DFT in VASP 6.6.1, with the potentials In_d, Ga_d_GW, Zn, O and H, at 450 eV, in a periodic amorphous cell of about 72 metal atoms, made self-consistent at the one k-point (¼, ¼, ¼). Each run begins with a rough one in PBEsol, which in a charged cell gives a BRMIX warning, as it starts from neutral atoms. Every run is a single point at a structure that r²SCAN relaxed in our DFT code, in a cell that a learned potential had quenched. A defect's structure is a minimum from a search about one site. It needn't be the lowest there, nor its charge the stable one. The cell has one defect for about 100 O, and a uniform background cancels any charge. Its O are matched to the perfect film's by the least movement, which also names any vacant site, and a distance from the defect is from the nearest of that site and its H. r²SCAN and LAK are meta-GGAs, and HSE06 is a screened hybrid. A quadrupole coupling, as NMR sees it, is C_Q = eQV_zz/h, where V_zz is the largest principal value in size of the electric field gradient at the nucleus, with the atoms at rest and no spin. η is that tensor's asymmetry, from 0 to 1, and near 1 the sign of C_Q means little. Q is 2.85783 for ²H, −25.58 for ¹⁷O, 772 for ¹¹⁵In, 107 for ⁷¹Ga and 122 for ⁶⁷Zn, in mb (Pyykkö, Mol. Phys. 116, 1328, 2018), the last good to 8%. The cores are frozen, so their polarisation is left out. The atoms described are any H, any hydroxyl's O, the nearest metal to any H on metal and, where electrons are trapped, the nearby metal or pair of metals whose spheres gain most s electrons in r²SCAN. Beside an H, those must also match the metals that hold the electrons in our DFT code. If that leaves no O or no metal, the most changed one is added, which is that within 4 Å whose 1s level the defect moves most, up or down. In, Ga and Zn count as bonded to O within 2.65, 2.35 and 2.5 Å, and to H within 2.45, 2.2 and 2.25, and H to O within 1.3. Against PySCF's r²SCAN with all electrons in 11 small molecules, the gradients at In, Ga and Zn were on average 10 to 12% too small with the usual potentials, and 2 to 4% with semicore ones, which free the next s and p shells. With either they were about 4% too small at O, and 3% too large at H. In four cells of amorphous InGaZnO₄, semicore potentials raised In's by 10%, Ga's by 9% and Zn's by 4%. No value here is corrected for that. In five defects' cells with the usual potentials, a cutoff of 600 eV or four k-points moved an element's in r²SCAN by under 1% on average. No larger cell was tried, and no second code has repeated a film. Against seven measured couplings of Zn, Ga and O in crystalline oxides and hydroxides, r²SCAN's median miss was 20%, which misses our bar of 15%, LAK's 20% and HSE06's 18%. r²SCAN's were 20 to 26% too small at three Ga, 43% at the one Zn, and up to 17% too large at three O. With semicore potentials, which we tried afterwards, its median miss was 18%. We found none at In or H, or in a film."], "members": [{"member": "cell 1, site 120, O 164 (GaZn2)", "note": "Its form is shallow in r²SCAN, and may ionise in a larger cell. Its form is of a sort that in HSE06 is almost never as stable as charge +1, except in Ga-rich films with no In.", "LAK": 4.74, "HSE06": 4.75}, {"note": "Its form is of a sort that in HSE06 is almost never as stable as charge +1, except in Ga-rich films with no In.", "r²SCAN": 5.24, "LAK": 5.13, "HSE06": 5.41}, {"member": "cell 1, site 167, O 107 (InGaZn)", "note": "Its form is shallow in r²SCAN, and may ionise in a larger cell. Its form leaves a lasting rearrangement of the film. Its form is of a sort that in HSE06 is almost never as stable as charge +1, except in Ga-rich films with no In.", "r²SCAN": 6.11, "LAK": 6.38, "HSE06": 6.12}, {"member": "cell 1, site 87, O 84 (In2)", "note": "Its form is shallow in r²SCAN, and may ionise in a larger cell. Its form leaves a lasting rearrangement of the film. Its form is of a sort that in HSE06 is almost never as stable as charge +1, except in Ga-rich films with no In.", "r²SCAN": 6.07, "LAK": 5.98, "HSE06": 6.25}, {"member": "cell 2, site 107, O 110 (In3)", "note": "Its form is shallow in r²SCAN, and may ionise in a larger cell. Its form is of a sort that in HSE06 is almost never as stable as charge +1, except in Ga-rich films with no In.", "r²SCAN": 6.54, "LAK": 6.89, "HSE06": 6.51}, {"member": "cell 2, site 113, O 109 (In2)", "note": "Its form is of a sort that in HSE06 is almost never as stable as charge +1, except in Ga-rich films with no In.", "r²SCAN": 5.88, "LAK": 6.13, "HSE06": 5.89}, {"member": "cell 2, site 73, O 167 (InZn2)", "note": "Its form is shallow in r²SCAN, and may ionise in a larger cell. Its form leaves a lasting rearrangement of the film. Its form is of a sort that in HSE06 is almost never as stable as charge +1, except in Ga-rich films with no In.", "r²SCAN": 5.1, "LAK": 5.44, "HSE06": 5.29}, {"member": "cell 2, site 78, O 153 (In2Zn)", "note": "Its form is shallow in r²SCAN, and may ionise in a larger cell. Its form leaves a lasting rearrangement of the film. Its form is of a sort that in HSE06 is almost never as stable as charge +1, except in Ga-rich films with no In.", "r²SCAN": 6.06, "LAK": 6.43, "HSE06": 6.01}, {"note": "Its form is shallow in r²SCAN, and may ionise in a larger cell. Its form leaves a lasting rearrangement of the film. Its form is of a sort that in HSE06 is almost never as stable as charge +1, except in Ga-rich films with no In."}, {"member": "cell 3, site 147, O 155 (In2Zn)", "note": "Its form is shallow in r²SCAN, and may ionise in a larger cell. Its form is of a sort that in HSE06 is almost never as stable as charge +1, except in Ga-rich films with no In.", "r²SCAN": 5.25, "LAK": 5.57, "HSE06": 5.27}, {"member": "cell 3, site 149, O 137 (In2)", "note": "Its form is shallow in r²SCAN, and may ionise in a larger cell. Its form is of a sort that in HSE06 is almost never as stable as charge +1, except in Ga-rich films with no In.", "r²SCAN": 6.2, "LAK": 6.04, "HSE06": 6.36}, {"member": "cell 3, site 76, O 88 (InZn2)", "note": "Its form is shallow in r²SCAN, and may ionise in a larger cell. Its form lies over another that a wider search found at its site. Its form is of a sort that in HSE06 is almost never as stable as charge +1, except in Ga-rich films with no In.", "r²SCAN": 4.44, "LAK": 4.74, "HSE06": 4.53}, {"note": "Its form is shallow in r²SCAN, and may ionise in a larger cell. Its form is of a sort that in HSE06 is almost never as stable as charge +1, except in Ga-rich films with no In."}, {"member": "cell 4, site 132, O 92 (In2Zn)", "note": "Its form is shallow in r²SCAN, and may ionise in a larger cell. Its form is of a sort that in HSE06 is almost never as stable as charge +1, except in Ga-rich films with no In.", "r²SCAN": 4.5, "LAK": 4.63, "HSE06": 4.55}, {"member": "cell 4, site 166, O 150 (GaZn)", "note": "Its form leaves a lasting rearrangement of the film. Its form is of a sort that in HSE06 is almost never as stable as charge +1, except in Ga-rich films with no In.", "r²SCAN": 4.89, "LAK": 4.78}, {"note": "Its form is shallow in r²SCAN, and may ionise in a larger cell. Its form is of a sort that in HSE06 is almost never as stable as charge +1, except in Ga-rich films with no In."}, {"member": "cell 5, site 151, O 161 (Zn3)", "note": "Its form is shallow in r²SCAN, and may ionise in a larger cell. Its form is of a sort that in HSE06 is almost never as stable as charge +1, except in Ga-rich films with no In.", "r²SCAN": 5.7, "LAK": 5.96, "HSE06": 5.82}, {"member": "cell 5, site 72, O 125 (In2)", "note": "Its form is shallow in r²SCAN, and may ionise in a larger cell. Its form leaves a lasting rearrangement of the film. Its form is of a sort that in HSE06 is almost never as stable as charge +1, except in Ga-rich films with no In.", "r²SCAN": 5.8, "LAK": 5.57, "HSE06": 5.98}, {"member": "cell 5, site 95, O 79 (In2Zn)", "note": "Its form lies over another that a wider search found at its site. Its form is of a sort that in HSE06 is almost never as stable as charge +1, except in Ga-rich films with no In.", "r²SCAN": 4.25, "LAK": 4.67, "HSE06": 4.16}, {"member": "cell 5, site 96, O 114 (In3)", "note": "Its form is of a sort that in HSE06 is almost never as stable as charge +1, except in Ga-rich films with no In.", "r²SCAN": 3.59, "LAK": 3.86, "HSE06": 3.57}, {"member": "cell 6, site 136, O 141 (In2Zn)", "note": "Its form is shallow in r²SCAN, and may ionise in a larger cell. Its form leaves a lasting rearrangement of the film. Its form is of a sort that in HSE06 is almost never as stable as charge +1, except in Ga-rich films with no In.", "r²SCAN": 6.26, "LAK": 6.56, "HSE06": 6.25}, {"member": "cell 6, site 152, O 159 (In3)", "note": "Its form leaves a lasting rearrangement of the film. Its form is of a sort that in HSE06 is almost never as stable as charge +1, except in Ga-rich films with no In.", "r²SCAN": 5.24, "LAK": 5.54, "HSE06": 5.2}, {"member": "cell 6, site 86, O 145 (In2Zn)", "note": "Its form leaves a lasting rearrangement of the film. Its form is of a sort that in HSE06 is almost never as stable as charge +1, except in Ga-rich films with no In.", "r²SCAN": 5.48, "LAK": 5.74, "HSE06": 5.57}, {"member": "cell 6, site 97, O 150 (InGaZn)", "note": "Its form is of a sort that in HSE06 is almost never as stable as charge +1, except in Ga-rich films with no In.", "r²SCAN": 2.46, "LAK": 2.81, "HSE06": 2.44}]}, {"quantity": "the size of ¹⁷O's C_Q at a hydroxyl's O at charge +1, in MHz", "methods_and_checks": ["Plane-wave PAW DFT in VASP 6.6.1, with the potentials In_d, Ga_d_GW, Zn, O and H, at 450 eV, in a periodic amorphous cell of about 72 metal atoms, made self-consistent at the one k-point (¼, ¼, ¼). Each run begins with a rough one in PBEsol, which in a charged cell gives a BRMIX warning, as it starts from neutral atoms. Every run is a single point at a structure that r²SCAN relaxed in our DFT code, in a cell that a learned potential had quenched. A defect's structure is a minimum from a search about one site. It needn't be the lowest there, nor its charge the stable one. The cell has one defect for about 100 O, and a uniform background cancels any charge. Its O are matched to the perfect film's by the least movement, which also names any vacant site, and a distance from the defect is from the nearest of that site and its H. r²SCAN and LAK are meta-GGAs, and HSE06 is a screened hybrid. A quadrupole coupling, as NMR sees it, is C_Q = eQV_zz/h, where V_zz is the largest principal value in size of the electric field gradient at the nucleus, with the atoms at rest and no spin. η is that tensor's asymmetry, from 0 to 1, and near 1 the sign of C_Q means little. Q is 2.85783 for ²H, −25.58 for ¹⁷O, 772 for ¹¹⁵In, 107 for ⁷¹Ga and 122 for ⁶⁷Zn, in mb (Pyykkö, Mol. Phys. 116, 1328, 2018), the last good to 8%. The cores are frozen, so their polarisation is left out. The atoms described are any H, any hydroxyl's O, the nearest metal to any H on metal and, where electrons are trapped, the nearby metal or pair of metals whose spheres gain most s electrons in r²SCAN. Beside an H, those must also match the metals that hold the electrons in our DFT code. If that leaves no O or no metal, the most changed one is added, which is that within 4 Å whose 1s level the defect moves most, up or down. In, Ga and Zn count as bonded to O within 2.65, 2.35 and 2.5 Å, and to H within 2.45, 2.2 and 2.25, and H to O within 1.3. Against PySCF's r²SCAN with all electrons in 11 small molecules, the gradients at In, Ga and Zn were on average 10 to 12% too small with the usual potentials, and 2 to 4% with semicore ones, which free the next s and p shells. With either they were about 4% too small at O, and 3% too large at H. In four cells of amorphous InGaZnO₄, semicore potentials raised In's by 10%, Ga's by 9% and Zn's by 4%. No value here is corrected for that. In five defects' cells with the usual potentials, a cutoff of 600 eV or four k-points moved an element's in r²SCAN by under 1% on average. No larger cell was tried, and no second code has repeated a film. Against seven measured couplings of Zn, Ga and O in crystalline oxides and hydroxides, r²SCAN's median miss was 20%, which misses our bar of 15%, LAK's 20% and HSE06's 18%. r²SCAN's were 20 to 26% too small at three Ga, 43% at the one Zn, and up to 17% too large at three O. With semicore potentials, which we tried afterwards, its median miss was 18%. We found none at In or H, or in a film."], "members": [{"member": "cell 1, site 120, O 79 (Zn3)", "note": "Its form lies over another that a wider search found at its site.", "r²SCAN": 5.25, "LAK": 5.52, "HSE06": 5.32}, {"note": "Its form leaves a lasting rearrangement of the film. Its form relaxes to another structure in HSE06."}, {"member": "cell 1, site 167, O 111 (In3)", "r²SCAN": 6.7, "LAK": 7.01, "HSE06": 6.63}, {"member": "cell 1, site 87, O 84 (InGa)", "r²SCAN": 4.02, "LAK": 4.28, "HSE06": 4.06}, {"member": "cell 2, site 107, O 99 (InZn)", "note": "Its form leaves a lasting rearrangement of the film.", "r²SCAN": 4.42, "LAK": 4.35, "HSE06": 4.58}, {"member": "cell 2, site 113, O 109 (In3)", "r²SCAN": 4.43, "LAK": 4.78, "HSE06": 4.4}, {"member": "cell 2, site 73, O 88 (In2)", "note": "Its form lies over another that a wider search found at its site.", "r²SCAN": 6.67, "LAK": 6.62, "HSE06": 6.84}, {"member": "cell 2, site 78, O 100 (In2Zn)", "r²SCAN": 3.26, "LAK": 3.6, "HSE06": 3.23}, {"member": "cell 3, site 147, O 132 (Zn2)", "note": "Its form leaves a lasting rearrangement of the film.", "r²SCAN": 5.72, "LAK": 5.89, "HSE06": 5.84}, {"member": "cell 3, site 149, O 166 (In2Zn)", "note": "Its form leaves a lasting rearrangement of the film. Its form relaxes to another structure in HSE06.", "r²SCAN": 4.65, "LAK": 4.98, "HSE06": 4.64}, {"member": "cell 3, site 76, O 88 (InZn2)", "r²SCAN": 4.65, "LAK": 4.9}, {"r²SCAN": 5.24, "LAK": 5.69, "HSE06": 5.22}, {"member": "cell 4, site 132, O 153 (InZn2)", "r²SCAN": 6.28, "LAK": 6.68, "HSE06": 6.28}, {"member": "cell 4, site 166, O 74 (InZn2)", "r²SCAN": 6.54, "LAK": 6.68, "HSE06": 6.63}, {"r²SCAN": 6.29, "LAK": 6.68, "HSE06": 6.29}, {"member": "cell 5, site 151, O 151 (In2Zn)", "r²SCAN": 5.93, "LAK": 6.18, "HSE06": 5.93}, {"member": "cell 5, site 72, O 84 (In3)", "r²SCAN": 6.42, "LAK": 6.66, "HSE06": 6.45}, {"member": "cell 5, site 95, O 115 (In2Ga)", "r²SCAN": 3.37, "LAK": 3.72, "HSE06": 3.33}, {"member": "cell 5, site 96, O 167 (In2Zn)", "LAK": 4.8, "HSE06": 4.58}, {"member": "cell 6, site 136, O 141 (In2Zn)", "r²SCAN": 5.73, "LAK": 5.97, "HSE06": 5.81}, {"member": "cell 6, site 152, O 135 (In3)", "r²SCAN": 5.84, "LAK": 6.12, "HSE06": 5.85}, {"LAK": 5.23, "HSE06": 5.07}, {"member": "cell 6, site 97, O 97 (InZn)", "note": "Its form leaves a lasting rearrangement of the film. Its form lies over another that a wider search found at its site.", "r²SCAN": 6.16, "LAK": 6.36, "HSE06": 6.22}]}, {"quantity": "the size of ⁶⁷Zn's C_Q at the most changed metal within 4 Å at charge +1, in MHz", "methods_and_checks": ["Plane-wave PAW DFT in VASP 6.6.1, with the potentials In_d, Ga_d_GW, Zn, O and H, at 450 eV, in a periodic amorphous cell of about 72 metal atoms, made self-consistent at the one k-point (¼, ¼, ¼). Each run begins with a rough one in PBEsol, which in a charged cell gives a BRMIX warning, as it starts from neutral atoms. Every run is a single point at a structure that r²SCAN relaxed in our DFT code, in a cell that a learned potential had quenched. A defect's structure is a minimum from a search about one site. It needn't be the lowest there, nor its charge the stable one. The cell has one defect for about 100 O, and a uniform background cancels any charge. Its O are matched to the perfect film's by the least movement, which also names any vacant site, and a distance from the defect is from the nearest of that site and its H. r²SCAN and LAK are meta-GGAs, and HSE06 is a screened hybrid. A quadrupole coupling, as NMR sees it, is C_Q = eQV_zz/h, where V_zz is the largest principal value in size of the electric field gradient at the nucleus, with the atoms at rest and no spin. η is that tensor's asymmetry, from 0 to 1, and near 1 the sign of C_Q means little. Q is 2.85783 for ²H, −25.58 for ¹⁷O, 772 for ¹¹⁵In, 107 for ⁷¹Ga and 122 for ⁶⁷Zn, in mb (Pyykkö, Mol. Phys. 116, 1328, 2018), the last good to 8%. The cores are frozen, so their polarisation is left out. The atoms described are any H, any hydroxyl's O, the nearest metal to any H on metal and, where electrons are trapped, the nearby metal or pair of metals whose spheres gain most s electrons in r²SCAN. Beside an H, those must also match the metals that hold the electrons in our DFT code. If that leaves no O or no metal, the most changed one is added, which is that within 4 Å whose 1s level the defect moves most, up or down. In, Ga and Zn count as bonded to O within 2.65, 2.35 and 2.5 Å, and to H within 2.45, 2.2 and 2.25, and H to O within 1.3. Against PySCF's r²SCAN with all electrons in 11 small molecules, the gradients at In, Ga and Zn were on average 10 to 12% too small with the usual potentials, and 2 to 4% with semicore ones, which free the next s and p shells. With either they were about 4% too small at O, and 3% too large at H. In four cells of amorphous InGaZnO₄, semicore potentials raised In's by 10%, Ga's by 9% and Zn's by 4%. No value here is corrected for that. In five defects' cells with the usual potentials, a cutoff of 600 eV or four k-points moved an element's in r²SCAN by under 1% on average. No larger cell was tried, and no second code has repeated a film. Against seven measured couplings of Zn, Ga and O in crystalline oxides and hydroxides, r²SCAN's median miss was 20%, which misses our bar of 15%, LAK's 20% and HSE06's 18%. r²SCAN's were 20 to 26% too small at three Ga, 43% at the one Zn, and up to 17% too large at three O. With semicore potentials, which we tried afterwards, its median miss was 18%. We found none at In or H, or in a film."], "members": [{"member": "cell 1, site 120, Zn 64 (4 O)", "note": "Its form lies over another that a wider search found at its site.", "r²SCAN": 20.6, "LAK": 21.2, "HSE06": 21.1}, {"member": "cell 1, site 167, Zn 55 (4 O)", "r²SCAN": 33.3, "LAK": 33.6, "HSE06": 34.8}, {"member": "cell 2, site 107, Zn 51 (5 O)", "note": "Its form leaves a lasting rearrangement of the film.", "r²SCAN": 18.3, "LAK": 18.7, "HSE06": 18.8}, {"member": "cell 2, site 78, Zn 54 (4 O)", "r²SCAN": 18.6, "LAK": 18.8, "HSE06": 18.8}, {"member": "cell 3, site 147, Zn 53 (4 O)", "note": "Its form leaves a lasting rearrangement of the film.", "r²SCAN": 10.8, "LAK": 10.9, "HSE06": 11.0}, {"member": "cell 3, site 76, Zn 51 (4 O)", "r²SCAN": 16.8, "LAK": 17.0, "HSE06": 17.3}, {"r²SCAN": 13.6, "LAK": 14.0, "HSE06": 14.2}, {"member": "cell 4, site 166, Zn 62 (4 O)", "r²SCAN": 27.3, "LAK": 27.8, "HSE06": 27.4}, {"member": "cell 4, site 80, Zn 66 (5 O)", "r²SCAN": 40.7, "LAK": 41.8, "HSE06": 40.9}, {"member": "cell 5, site 96, Zn 61 (4 O)", "r²SCAN": 18.9, "LAK": 19.3, "HSE06": 19.2}, {"member": "cell 6, site 97, Zn 52 (4 O)", "note": "Its form leaves a lasting rearrangement of the film. Its form lies over another that a wider search found at its site.", "r²SCAN": 35.7, "LAK": 36.6, "HSE06": 35.8}], "agreement": {"margin": 0.2, "all methods": {"on_each_member's_sign": {"agree": 11, "disagree": 0}, "on_each_pair's_order": {"agree": 54, "disagree": 0, "too_close_to_tell": 1}}, "LAK against r²SCAN": {"on_each_member's_sign": {"agree": 11, "disagree": 0}, "on_each_pair's_order": {"agree": 54, "disagree": 0, "too_close_to_tell": 1}, "mean_difference": 0.464, "mean_absolute_difference_as_percent_of_the_mean_size": 2.0, "mean_absolute_difference_in_changes_between_members_as_percent_of_their_mean_size": 3.1}, "HSE06 against r²SCAN": {"on_each_member's_sign": {"agree": 11, "disagree": 0}, "on_each_pair's_order": {"agree": 54, "disagree": 0, "too_close_to_tell": 1}, "mean_difference": 0.427, "mean_absolute_difference_as_percent_of_the_mean_size": 1.8, "mean_absolute_difference_in_changes_between_members_as_percent_of_their_mean_size": 3.5}}}, {"quantity": "the size of ¹¹⁵In's C_Q at the most changed metal within 4 Å at charge +1, in MHz", "methods_and_checks": ["Plane-wave PAW DFT in VASP 6.6.1, with the potentials In_d, Ga_d_GW, Zn, O and H, at 450 eV, in a periodic amorphous cell of about 72 metal atoms, made self-consistent at the one k-point (¼, ¼, ¼). Each run begins with a rough one in PBEsol, which in a charged cell gives a BRMIX warning, as it starts from neutral atoms. Every run is a single point at a structure that r²SCAN relaxed in our DFT code, in a cell that a learned potential had quenched. A defect's structure is a minimum from a search about one site. It needn't be the lowest there, nor its charge the stable one. The cell has one defect for about 100 O, and a uniform background cancels any charge. Its O are matched to the perfect film's by the least movement, which also names any vacant site, and a distance from the defect is from the nearest of that site and its H. r²SCAN and LAK are meta-GGAs, and HSE06 is a screened hybrid. A quadrupole coupling, as NMR sees it, is C_Q = eQV_zz/h, where V_zz is the largest principal value in size of the electric field gradient at the nucleus, with the atoms at rest and no spin. η is that tensor's asymmetry, from 0 to 1, and near 1 the sign of C_Q means little. Q is 2.85783 for ²H, −25.58 for ¹⁷O, 772 for ¹¹⁵In, 107 for ⁷¹Ga and 122 for ⁶⁷Zn, in mb (Pyykkö, Mol. Phys. 116, 1328, 2018), the last good to 8%. The cores are frozen, so their polarisation is left out. The atoms described are any H, any hydroxyl's O, the nearest metal to any H on metal and, where electrons are trapped, the nearby metal or pair of metals whose spheres gain most s electrons in r²SCAN. Beside an H, those must also match the metals that hold the electrons in our DFT code. If that leaves no O or no metal, the most changed one is added, which is that within 4 Å whose 1s level the defect moves most, up or down. In, Ga and Zn count as bonded to O within 2.65, 2.35 and 2.5 Å, and to H within 2.45, 2.2 and 2.25, and H to O within 1.3. Against PySCF's r²SCAN with all electrons in 11 small molecules, the gradients at In, Ga and Zn were on average 10 to 12% too small with the usual potentials, and 2 to 4% with semicore ones, which free the next s and p shells. With either they were about 4% too small at O, and 3% too large at H. In four cells of amorphous InGaZnO₄, semicore potentials raised In's by 10%, Ga's by 9% and Zn's by 4%. No value here is corrected for that. In five defects' cells with the usual potentials, a cutoff of 600 eV or four k-points moved an element's in r²SCAN by under 1% on average. No larger cell was tried, and no second code has repeated a film. Against seven measured couplings of Zn, Ga and O in crystalline oxides and hydroxides, r²SCAN's median miss was 20%, which misses our bar of 15%, LAK's 20% and HSE06's 18%. r²SCAN's were 20 to 26% too small at three Ga, 43% at the one Zn, and up to 17% too large at three O. With semicore potentials, which we tried afterwards, its median miss was 18%. We found none at In or H, or in a film."], "members": [{"note": "Its form leaves a lasting rearrangement of the film. Its form relaxes to another structure in HSE06."}, {"member": "cell 1, site 87, In 23 (6 O)", "r²SCAN": 40.0, "LAK": 39.0, "HSE06": 42.0}, {"member": "cell 2, site 113, In 16 (6 O)", "r²SCAN": 194.0, "LAK": 192.0, "HSE06": 204.0}, {"member": "cell 3, site 149, In 8 (5 O)", "note": "Its form leaves a lasting rearrangement of the film. Its form relaxes to another structure in HSE06.", "r²SCAN": 196.0, "LAK": 193.0, "HSE06": 209.0}, {"member": "cell 4, site 132, In 9 (4 O)", "r²SCAN": 183.0, "LAK": 181.0, "HSE06": 193.0}, {"member": "cell 5, site 151, In 24 (5 O)", "HSE06": 124.0}, {"member": "cell 5, site 72, In 26 (5 O)", "r²SCAN": 259.0, "HSE06": 272.0}, {"member": "cell 5, site 95, In 10 (6 O)", "r²SCAN": 346.0, "LAK": 345.0, "HSE06": 366.0}, {"member": "cell 6, site 136, In 0 (5 O)", "LAK": 270.0, "HSE06": 290.0}, {"member": "cell 6, site 152, In 24 (5 O)", "r²SCAN": 163.0, "LAK": 160.0}]}, {"quantity": "the size of ⁶⁷Zn's C_Q at the nearest metal to an H on metal at charge −1, in MHz", "methods_and_checks": ["Plane-wave PAW DFT in VASP 6.6.1, with the potentials In_d, Ga_d_GW, Zn, O and H, at 450 eV, in a periodic amorphous cell of about 72 metal atoms, made self-consistent at the one k-point (¼, ¼, ¼). Each run begins with a rough one in PBEsol, which in a charged cell gives a BRMIX warning, as it starts from neutral atoms. Every run is a single point at a structure that r²SCAN relaxed in our DFT code, in a cell that a learned potential had quenched. A defect's structure is a minimum from a search about one site. It needn't be the lowest there, nor its charge the stable one. The cell has one defect for about 100 O, and a uniform background cancels any charge. Its O are matched to the perfect film's by the least movement, which also names any vacant site, and a distance from the defect is from the nearest of that site and its H. r²SCAN and LAK are meta-GGAs, and HSE06 is a screened hybrid. A quadrupole coupling, as NMR sees it, is C_Q = eQV_zz/h, where V_zz is the largest principal value in size of the electric field gradient at the nucleus, with the atoms at rest and no spin. η is that tensor's asymmetry, from 0 to 1, and near 1 the sign of C_Q means little. Q is 2.85783 for ²H, −25.58 for ¹⁷O, 772 for ¹¹⁵In, 107 for ⁷¹Ga and 122 for ⁶⁷Zn, in mb (Pyykkö, Mol. Phys. 116, 1328, 2018), the last good to 8%. The cores are frozen, so their polarisation is left out. The atoms described are any H, any hydroxyl's O, the nearest metal to any H on metal and, where electrons are trapped, the nearby metal or pair of metals whose spheres gain most s electrons in r²SCAN. Beside an H, those must also match the metals that hold the electrons in our DFT code. If that leaves no O or no metal, the most changed one is added, which is that within 4 Å whose 1s level the defect moves most, up or down. In, Ga and Zn count as bonded to O within 2.65, 2.35 and 2.5 Å, and to H within 2.45, 2.2 and 2.25, and H to O within 1.3. Against PySCF's r²SCAN with all electrons in 11 small molecules, the gradients at In, Ga and Zn were on average 10 to 12% too small with the usual potentials, and 2 to 4% with semicore ones, which free the next s and p shells. With either they were about 4% too small at O, and 3% too large at H. In four cells of amorphous InGaZnO₄, semicore potentials raised In's by 10%, Ga's by 9% and Zn's by 4%. No value here is corrected for that. In five defects' cells with the usual potentials, a cutoff of 600 eV or four k-points moved an element's in r²SCAN by under 1% on average. No larger cell was tried, and no second code has repeated a film. Against seven measured couplings of Zn, Ga and O in crystalline oxides and hydroxides, r²SCAN's median miss was 20%, which misses our bar of 15%, LAK's 20% and HSE06's 18%. r²SCAN's were 20 to 26% too small at three Ga, 43% at the one Zn, and up to 17% too large at three O. With semicore potentials, which we tried afterwards, its median miss was 18%. We found none at In or H, or in a film."], "members": [{"note": "Its form is of a sort that usually isn't the lowest at this charge.", "r²SCAN": 33.2, "LAK": 34.0, "HSE06": 34.3}, {"member": "cell 2, site 107, Zn 59 (4 O and 1 H)", "note": "Its form leaves a lasting rearrangement of the film. Its form is of a sort that usually isn't the lowest at this charge.", "r²SCAN": 17.5, "LAK": 18.0, "HSE06": 18.1}, {"member": "cell 2, site 73, Zn 65 (4 O and 1 H)", "note": "Its form is of a sort that usually isn't the lowest at this charge.", "LAK": 9.5}, {"member": "cell 3, site 149, Zn 69 (3 O and 1 H)", "note": "Its form leaves a lasting rearrangement of the film. Its form is of a sort that usually isn't the lowest at this charge.", "r²SCAN": 21.9, "LAK": 22.4, "HSE06": 22.2}, {"note": "Its form is of a sort that usually isn't the lowest at this charge.", "r²SCAN": 24.3, "LAK": 24.6, "HSE06": 25.5}, {"member": "cell 4, site 132, Zn 53 (3 O and 1 H)", "note": "Its form leaves a lasting rearrangement of the film. Its form is of a sort that usually isn't the lowest at this charge.", "r²SCAN": 19.2, "LAK": 19.6, "HSE06": 20.0}, {"member": "cell 5, site 72, Zn 66 (4 O and 1 H)", "note": "Its form is of a sort that usually isn't the lowest at this charge.", "r²SCAN": 22.7, "LAK": 23.1, "HSE06": 23.7}, {"member": "cell 6, site 86, Zn 64 (3 O and 1 H)", "note": "Its form leaves a lasting rearrangement of the film. Its form is of a sort that usually isn't the lowest at this charge.", "r²SCAN": 15.4, "LAK": 15.7, "HSE06": 16.4}]}, {"quantity": "the size of ⁶⁷Zn's C_Q at a metal with a share of the trapped electrons at charge −1 (with two electrons trapped on metals), in MHz", "methods_and_checks": ["Plane-wave PAW DFT in VASP 6.6.1, with the potentials In_d, Ga_d_GW, Zn, O and H, at 450 eV, in a periodic amorphous cell of about 72 metal atoms, made self-consistent at the one k-point (¼, ¼, ¼). Each run begins with a rough one in PBEsol, which in a charged cell gives a BRMIX warning, as it starts from neutral atoms. Every run is a single point at a structure that r²SCAN relaxed in our DFT code, in a cell that a learned potential had quenched. A defect's structure is a minimum from a search about one site. It needn't be the lowest there, nor its charge the stable one. The cell has one defect for about 100 O, and a uniform background cancels any charge. Its O are matched to the perfect film's by the least movement, which also names any vacant site, and a distance from the defect is from the nearest of that site and its H. r²SCAN and LAK are meta-GGAs, and HSE06 is a screened hybrid. A quadrupole coupling, as NMR sees it, is C_Q = eQV_zz/h, where V_zz is the largest principal value in size of the electric field gradient at the nucleus, with the atoms at rest and no spin. η is that tensor's asymmetry, from 0 to 1, and near 1 the sign of C_Q means little. Q is 2.85783 for ²H, −25.58 for ¹⁷O, 772 for ¹¹⁵In, 107 for ⁷¹Ga and 122 for ⁶⁷Zn, in mb (Pyykkö, Mol. Phys. 116, 1328, 2018), the last good to 8%. The cores are frozen, so their polarisation is left out. The atoms described are any H, any hydroxyl's O, the nearest metal to any H on metal and, where electrons are trapped, the nearby metal or pair of metals whose spheres gain most s electrons in r²SCAN. Beside an H, those must also match the metals that hold the electrons in our DFT code. If that leaves no O or no metal, the most changed one is added, which is that within 4 Å whose 1s level the defect moves most, up or down. In, Ga and Zn count as bonded to O within 2.65, 2.35 and 2.5 Å, and to H within 2.45, 2.2 and 2.25, and H to O within 1.3. Against PySCF's r²SCAN with all electrons in 11 small molecules, the gradients at In, Ga and Zn were on average 10 to 12% too small with the usual potentials, and 2 to 4% with semicore ones, which free the next s and p shells. With either they were about 4% too small at O, and 3% too large at H. In four cells of amorphous InGaZnO₄, semicore potentials raised In's by 10%, Ga's by 9% and Zn's by 4%. No value here is corrected for that. In five defects' cells with the usual potentials, a cutoff of 600 eV or four k-points moved an element's in r²SCAN by under 1% on average. No larger cell was tried, and no second code has repeated a film. Against seven measured couplings of Zn, Ga and O in crystalline oxides and hydroxides, r²SCAN's median miss was 20%, which misses our bar of 15%, LAK's 20% and HSE06's 18%. r²SCAN's were 20 to 26% too small at three Ga, 43% at the one Zn, and up to 17% too large at three O. With semicore potentials, which we tried afterwards, its median miss was 18%. We found none at In or H, or in a film."], "members": [{"member": "cell 1, site 87, Zn 63 (3 O)", "note": "Its form is shallow in r²SCAN, and may ionise in a larger cell. Its form leaves a lasting rearrangement of the film. Its form is of a sort that in HSE06 is almost never as stable as charge +1, except in Ga-rich films with no In.", "r²SCAN": 29.0, "LAK": 28.5, "HSE06": 29.8}, {"member": "cell 2, site 73, Zn 57 (3 O)", "note": "Its form is shallow in r²SCAN, and may ionise in a larger cell. Its form leaves a lasting rearrangement of the film. Its form is of a sort that in HSE06 is almost never as stable as charge +1, except in Ga-rich films with no In.", "r²SCAN": 14.6, "LAK": 14.2, "HSE06": 14.2}, {"note": "Its form is shallow in r²SCAN, and may ionise in a larger cell. Its form is of a sort that in HSE06 is almost never as stable as charge +1, except in Ga-rich films with no In."}, {"member": "cell 4, site 132, Zn 52 (3 O)", "note": "Its form is shallow in r²SCAN, and may ionise in a larger cell. Its form is of a sort that in HSE06 is almost never as stable as charge +1, except in Ga-rich films with no In.", "r²SCAN": 17.9, "LAK": 18.7, "HSE06": 19.0}, {"member": "cell 5, site 95, Zn 56 (3 O)", "note": "Its form lies over another that a wider search found at its site. Its form is of a sort that in HSE06 is almost never as stable as charge +1, except in Ga-rich films with no In.", "r²SCAN": 21.9, "LAK": 23.0, "HSE06": 23.1}]}, {"quantity": "the size of ⁷¹Ga's C_Q at the most changed metal within 4 Å at charge +1, in MHz", "methods_and_checks": ["Plane-wave PAW DFT in VASP 6.6.1, with the potentials In_d, Ga_d_GW, Zn, O and H, at 450 eV, in a periodic amorphous cell of about 72 metal atoms, made self-consistent at the one k-point (¼, ¼, ¼). Each run begins with a rough one in PBEsol, which in a charged cell gives a BRMIX warning, as it starts from neutral atoms. Every run is a single point at a structure that r²SCAN relaxed in our DFT code, in a cell that a learned potential had quenched. A defect's structure is a minimum from a search about one site. It needn't be the lowest there, nor its charge the stable one. The cell has one defect for about 100 O, and a uniform background cancels any charge. Its O are matched to the perfect film's by the least movement, which also names any vacant site, and a distance from the defect is from the nearest of that site and its H. r²SCAN and LAK are meta-GGAs, and HSE06 is a screened hybrid. A quadrupole coupling, as NMR sees it, is C_Q = eQV_zz/h, where V_zz is the largest principal value in size of the electric field gradient at the nucleus, with the atoms at rest and no spin. η is that tensor's asymmetry, from 0 to 1, and near 1 the sign of C_Q means little. Q is 2.85783 for ²H, −25.58 for ¹⁷O, 772 for ¹¹⁵In, 107 for ⁷¹Ga and 122 for ⁶⁷Zn, in mb (Pyykkö, Mol. Phys. 116, 1328, 2018), the last good to 8%. The cores are frozen, so their polarisation is left out. The atoms described are any H, any hydroxyl's O, the nearest metal to any H on metal and, where electrons are trapped, the nearby metal or pair of metals whose spheres gain most s electrons in r²SCAN. Beside an H, those must also match the metals that hold the electrons in our DFT code. If that leaves no O or no metal, the most changed one is added, which is that within 4 Å whose 1s level the defect moves most, up or down. In, Ga and Zn count as bonded to O within 2.65, 2.35 and 2.5 Å, and to H within 2.45, 2.2 and 2.25, and H to O within 1.3. Against PySCF's r²SCAN with all electrons in 11 small molecules, the gradients at In, Ga and Zn were on average 10 to 12% too small with the usual potentials, and 2 to 4% with semicore ones, which free the next s and p shells. With either they were about 4% too small at O, and 3% too large at H. In four cells of amorphous InGaZnO₄, semicore potentials raised In's by 10%, Ga's by 9% and Zn's by 4%. No value here is corrected for that. In five defects' cells with the usual potentials, a cutoff of 600 eV or four k-points moved an element's in r²SCAN by under 1% on average. No larger cell was tried, and no second code has repeated a film. Against seven measured couplings of Zn, Ga and O in crystalline oxides and hydroxides, r²SCAN's median miss was 20%, which misses our bar of 15%, LAK's 20% and HSE06's 18%. r²SCAN's were 20 to 26% too small at three Ga, 43% at the one Zn, and up to 17% too large at three O. With semicore potentials, which we tried afterwards, its median miss was 18%. We found none at In or H, or in a film."], "members": [{"member": "cell 2, site 73, Ga 46 (5 O)", "note": "Its form lies over another that a wider search found at its site.", "r²SCAN": 15.2, "LAK": 15.2, "HSE06": 15.8}, {"member": "cell 6, site 86, Ga 36 (4 O)", "r²SCAN": 19.0, "LAK": 19.2, "HSE06": 19.9}]}, {"quantity": "the size of ⁷¹Ga's C_Q at the nearest metal to an H on metal at charge −1, in MHz", "methods_and_checks": ["Plane-wave PAW DFT in VASP 6.6.1, with the potentials In_d, Ga_d_GW, Zn, O and H, at 450 eV, in a periodic amorphous cell of about 72 metal atoms, made self-consistent at the one k-point (¼, ¼, ¼). Each run begins with a rough one in PBEsol, which in a charged cell gives a BRMIX warning, as it starts from neutral atoms. Every run is a single point at a structure that r²SCAN relaxed in our DFT code, in a cell that a learned potential had quenched. A defect's structure is a minimum from a search about one site. It needn't be the lowest there, nor its charge the stable one. The cell has one defect for about 100 O, and a uniform background cancels any charge. Its O are matched to the perfect film's by the least movement, which also names any vacant site, and a distance from the defect is from the nearest of that site and its H. r²SCAN and LAK are meta-GGAs, and HSE06 is a screened hybrid. A quadrupole coupling, as NMR sees it, is C_Q = eQV_zz/h, where V_zz is the largest principal value in size of the electric field gradient at the nucleus, with the atoms at rest and no spin. η is that tensor's asymmetry, from 0 to 1, and near 1 the sign of C_Q means little. Q is 2.85783 for ²H, −25.58 for ¹⁷O, 772 for ¹¹⁵In, 107 for ⁷¹Ga and 122 for ⁶⁷Zn, in mb (Pyykkö, Mol. Phys. 116, 1328, 2018), the last good to 8%. The cores are frozen, so their polarisation is left out. The atoms described are any H, any hydroxyl's O, the nearest metal to any H on metal and, where electrons are trapped, the nearby metal or pair of metals whose spheres gain most s electrons in r²SCAN. Beside an H, those must also match the metals that hold the electrons in our DFT code. If that leaves no O or no metal, the most changed one is added, which is that within 4 Å whose 1s level the defect moves most, up or down. In, Ga and Zn count as bonded to O within 2.65, 2.35 and 2.5 Å, and to H within 2.45, 2.2 and 2.25, and H to O within 1.3. Against PySCF's r²SCAN with all electrons in 11 small molecules, the gradients at In, Ga and Zn were on average 10 to 12% too small with the usual potentials, and 2 to 4% with semicore ones, which free the next s and p shells. With either they were about 4% too small at O, and 3% too large at H. In four cells of amorphous InGaZnO₄, semicore potentials raised In's by 10%, Ga's by 9% and Zn's by 4%. No value here is corrected for that. In five defects' cells with the usual potentials, a cutoff of 600 eV or four k-points moved an element's in r²SCAN by under 1% on average. No larger cell was tried, and no second code has repeated a film. Against seven measured couplings of Zn, Ga and O in crystalline oxides and hydroxides, r²SCAN's median miss was 20%, which misses our bar of 15%, LAK's 20% and HSE06's 18%. r²SCAN's were 20 to 26% too small at three Ga, 43% at the one Zn, and up to 17% too large at three O. With semicore potentials, which we tried afterwards, its median miss was 18%. We found none at In or H, or in a film."], "members": [{"member": "cell 2, site 78, Ga 45 (4 O and 1 H)", "note": "Its form is of a sort that usually isn't the lowest at this charge.", "r²SCAN": 12.1, "LAK": 12.1, "HSE06": 12.7}, {"member": "cell 5, site 96, Ga 45 (3 O and 1 H)", "note": "Its form is of a sort that usually isn't the lowest at this charge.", "r²SCAN": 26.4, "LAK": 26.6, "HSE06": 27.1}], "agreement": {"margin": 0.2, "all methods": {"on_each_member's_sign": {"agree": 2, "disagree": 0}, "on_each_pair's_order": {"agree": 1, "disagree": 0}}, "LAK against r²SCAN": {"on_each_member's_sign": {"agree": 2, "disagree": 0}, "on_each_pair's_order": {"agree": 1, "disagree": 0}, "mean_difference": 0.1, "mean_absolute_difference_as_percent_of_the_mean_size": 0.5, "mean_absolute_difference_in_changes_between_members_as_percent_of_their_mean_size": 1.4}, "HSE06 against r²SCAN": {"on_each_member's_sign": {"agree": 2, "disagree": 0}, "on_each_pair's_order": {"agree": 1, "disagree": 0}, "mean_difference": 0.65, "mean_absolute_difference_as_percent_of_the_mean_size": 3.4, "mean_absolute_difference_in_changes_between_members_as_percent_of_their_mean_size": 0.7}}}, {"quantity": "the size of ⁷¹Ga's C_Q at a metal with a share of the trapped electrons at charge −1 (with two electrons trapped on metals), in MHz", "methods_and_checks": ["Plane-wave PAW DFT in VASP 6.6.1, with the potentials In_d, Ga_d_GW, Zn, O and H, at 450 eV, in a periodic amorphous cell of about 72 metal atoms, made self-consistent at the one k-point (¼, ¼, ¼). Each run begins with a rough one in PBEsol, which in a charged cell gives a BRMIX warning, as it starts from neutral atoms. Every run is a single point at a structure that r²SCAN relaxed in our DFT code, in a cell that a learned potential had quenched. A defect's structure is a minimum from a search about one site. It needn't be the lowest there, nor its charge the stable one. The cell has one defect for about 100 O, and a uniform background cancels any charge. Its O are matched to the perfect film's by the least movement, which also names any vacant site, and a distance from the defect is from the nearest of that site and its H. r²SCAN and LAK are meta-GGAs, and HSE06 is a screened hybrid. A quadrupole coupling, as NMR sees it, is C_Q = eQV_zz/h, where V_zz is the largest principal value in size of the electric field gradient at the nucleus, with the atoms at rest and no spin. η is that tensor's asymmetry, from 0 to 1, and near 1 the sign of C_Q means little. Q is 2.85783 for ²H, −25.58 for ¹⁷O, 772 for ¹¹⁵In, 107 for ⁷¹Ga and 122 for ⁶⁷Zn, in mb (Pyykkö, Mol. Phys. 116, 1328, 2018), the last good to 8%. The cores are frozen, so their polarisation is left out. The atoms described are any H, any hydroxyl's O, the nearest metal to any H on metal and, where electrons are trapped, the nearby metal or pair of metals whose spheres gain most s electrons in r²SCAN. Beside an H, those must also match the metals that hold the electrons in our DFT code. If that leaves no O or no metal, the most changed one is added, which is that within 4 Å whose 1s level the defect moves most, up or down. In, Ga and Zn count as bonded to O within 2.65, 2.35 and 2.5 Å, and to H within 2.45, 2.2 and 2.25, and H to O within 1.3. Against PySCF's r²SCAN with all electrons in 11 small molecules, the gradients at In, Ga and Zn were on average 10 to 12% too small with the usual potentials, and 2 to 4% with semicore ones, which free the next s and p shells. With either they were about 4% too small at O, and 3% too large at H. In four cells of amorphous InGaZnO₄, semicore potentials raised In's by 10%, Ga's by 9% and Zn's by 4%. No value here is corrected for that. In five defects' cells with the usual potentials, a cutoff of 600 eV or four k-points moved an element's in r²SCAN by under 1% on average. No larger cell was tried, and no second code has repeated a film. Against seven measured couplings of Zn, Ga and O in crystalline oxides and hydroxides, r²SCAN's median miss was 20%, which misses our bar of 15%, LAK's 20% and HSE06's 18%. r²SCAN's were 20 to 26% too small at three Ga, 43% at the one Zn, and up to 17% too large at three O. With semicore potentials, which we tried afterwards, its median miss was 18%. We found none at In or H, or in a film."], "members": [{"member": "cell 5, site 95, Ga 45 (3 O)", "note": "Its form lies over another that a wider search found at its site. Its form is of a sort that in HSE06 is almost never as stable as charge +1, except in Ga-rich films with no In.", "r²SCAN": 28.1, "LAK": 29.6, "HSE06": 29.6}, {"member": "cell 5, site 96, Ga 45 (3 O)", "note": "Its form is of a sort that in HSE06 is almost never as stable as charge +1, except in Ga-rich films with no In.", "r²SCAN": 7.2, "LAK": 7.9, "HSE06": 7.6}, {"member": "cell 6, site 86, Ga 47 (3 O)", "note": "Its form leaves a lasting rearrangement of the film. Its form is of a sort that in HSE06 is almost never as stable as charge +1, except in Ga-rich films with no In.", "r²SCAN": 16.8, "LAK": 17.8, "HSE06": 17.7}, {"member": "cell 6, site 97, Ga 35 (3 O)", "note": "Its form is of a sort that in HSE06 is almost never as stable as charge +1, except in Ga-rich films with no In.", "r²SCAN": 19.3, "HSE06": 20.3}]}]}